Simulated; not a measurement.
{"formula": "C12H24Br2N6S3Zn", "space_group": "R3", "property": "spin–orbit splittings at the band edges", "method": {"name": "r²SCAN with spin–orbit coupling", "program": "dft", "known_error": "In our tests on 11 semiconductors with no atom heavier than tellurium, r²SCAN's split-off energies were typically 5% under the measured ones (in Carrier and Wei, arXiv:cond-mat/0403409), while its gaps are usually too narrow, and its spin splittings have had only one test against measurement (Sakano et al., arXiv:1205.3005)."}, "notes": ["The bands, and so the gap, were made self-consistent with spin–orbit coupling, with no atom moved.", "Coordinates of k are in the reciprocal axes of the conventional cell.", "The remaining notes are on the crystal's structure and ground state.", "In a crystal of molecules, the gap in r²SCAN+rVV10 was typically 35 to 45% narrower than by G₀W₀ in our tests."], "values": {"r²SCAN_gap_without_the_coupling_eV": 4.45, "r²SCAN_gap_with_the_coupling_eV": 4.43, "valence_top_at": "near k = (0.5, −0.08, 0.33)", "conduction_bottom_at": "zone-boundary point k = (0, 0, 1.5)", "valence_spin_splitting_meV": 12, "valence_spin_splitting_coefficient_α_eV_Å": 0.08, "conduction_spin_splitting_meV": 0, "conduction_spin_splitting_coefficient_α_eV_Å": "under 0.05"}, "structure": {"cell": {"a": 11.259, "c": 14.097}, "sites": [["N", "9b", 0.0111, 0.7615, 0], ["N", "9b", 0.1045, 0.7318, 0.4121], ["H", "9b", -0.0166, 0.3768, 0.8133], ["H", "9b", 0.0563, 0.6047, 0.1068], ["H", "9b", 0.0541, 0.4628, 0.6448], ["H", "9b", 0.0864, 0.203, 0.2615], ["H", "9b", 0.1673, 0.6895, 0.6236], ["H", "9b", 0.1766, 0.6868, 0.8389], ["H", "9b", 0.1974, 0.752, 0.4366], ["H", "9b", 0.2021, 0.7747, 0.0139], ["Zn", "3a", 0, 0, 0.6179], ["C", "9b", 0.0164, 0.5123, 0.6935], ["C", "9b", 0.0336, 0.6228, 0.3573], ["C", "9b", 0.0394, 0.4846, 0.7939], ["C", "9b", 0.088, 0.8735, 0.1901], ["S", "9b", 0.0904, 0.2322, 0.6478], ["Br", "3a", 0, 0, 0.4414], ["Br", "3a", 0, 0, 0.8695]], "relaxed_in": "r²SCAN+rVV10", "starting_structure": "a measured one from the Crystallography Open Database"}, "ground_state": {"method": "r²SCAN+rVV10", "program": "dft", "energy_above_hull_meV_per_atom": 180, "magnetic_order": "none"}, "notes_on_the_results": {"notes": ["Without the coupling, neither edge is a threefold level that lies clear of the other bands, so no split-off energy is given.", "Spins at the valence edge: the band's two branches lie 12 meV apart. The edge lies 0.092 Å⁻¹ from the zone-boundary point k = (0.5, 0, 0.5), where time reversal makes them meet, and 1.5 meV higher than the band there. Near that point they part by 2αk, with a linear coefficient α of 0.08 eV Å roughly across [2 −3 −1] and under 0.05 along it. The spins circle round the point at right angles to k, in Rashba's pattern. Their component along any one axis makes up at most 49% of their squared length, with each direction of k weighted by its splitting squared. The points that are equivalent to it, or nearly, have other axes, and over them all the share is 43%. Rashba's pattern makes up 86% of the spins' squared length, with the same weights.", "Spins at the conduction edge: the band's two branches lie within 1 meV of each other. Near the zone-boundary point k = (0, 0, 1.5) they have no splitting that is linear in k, or one with a coefficient under 0.05 eV Å. The fit gives about 0.009, which is too small to be resolved here."]}, "run_times": {"this_property": ["r²SCAN single point, 2 runs (48 atoms): 8 s (3×3×3 k-mesh) and 12 s (81 k-points) on 16 vCPUs (AMD EPYC).", "r²SCAN single point with band energies, 2 runs (48 atoms, 3×3×3 k-mesh): 19 s (bands at 36 k-points) and 23 s (bands at 52 k-points) on 16 vCPUs (AMD EPYC).", "r²SCAN+SOC single point with band energies (48 atoms, 3×3×3 k-mesh, with a search for the band edges over many further k-points): 62 s on 16 vCPUs (AMD EPYC).", "Together these used 33 vCPU-minutes."]}}